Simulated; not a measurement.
{"material": "Ru(0001) on HfO₂(−111) (baddeleyite structure)", "family": "metal films on oxides and halides", "design": {"metal": "Ru(0001)", "substrate": "HfO2(-111)"}, "interface": "Ru(0001) on HfO₂(−111) (baddeleyite structure)", "metal_structure": "hcp", "model": "A clean film on a clean face, at 0 K. It is strained to a common cell with at least six of its atoms to a layer, and never to a smaller one or a multiple of that, even where the two lattices match, so it usually meets the face at many different sites. The work of adhesion is the work to part them, or twice the metal's surface energy if that is less. The contact angle follows from it by the Young–Dupré equation.", "method": "r²SCAN+rVV10 with PAW at 450 eV, in the DFT code. The learned potential PET-MAD searched for the face's reconstruction and the film's placing, and DFT relaxed the lowest that it found, with the ceramic's lower half held and the film's outer layers rigid. There is no dipole correction. Each material's crystal and surface energy, and an insulator's band edges, were calculated once beforehand, and aren't among this design's timed runs.", "check_against_measurements": {"summary": "The work of adhesion was compared with published wetting, mostly read at second hand (Harding 1970, Ogino 1973, Li 1992, Gladkikh 2015, and others). Nearly all is of liquid drops, whose works were divided by 0.78, the median ratio of the liquids' measured tensions to the calculated surface energies. On 46 pairs, changes were 0.73 J/m² off, against 0.84 for predicting none, but changes of substrate alone were no better than predicting none, and Fe, Co and Ni on silica came out about 1 J/m² too low. So the least change is supported only for a change of metal. A single contact angle, fitted to all pairs, does better, at 0.60. Pairs that reacted in the laboratory were left out, though some are allowed here, such as Ti on MgO. The angle was not scored, and the height and the barrier are unchecked. Three pairs that were found later, on Y₂O₃ and BaTiO₃, were missed by 0.4 to 0.6 J/m², and leave those figures nearly as they are. Only 16 of the listed crystals were compared, so the rest are unchecked, as are films of Sb, Bi and compounds.", "properties": {"work of adhesion": {"bar": "missed, with an error in a change of 0.73 J/m² where at most 0.45 was allowed, and 73% of signs right where 80% were needed", "least_change_taken_as_resolved": "0.8 J/m²"}}, "failed": {"a work of adhesion's change between two substrates": "an error in a change of 0.68 J/m², against a bar of 0.45 and 0.60 for predicting no change"}}, "work_of_adhesion_J_per_m2": 1.54, "work_to_part_J_per_m2": 1.54, "work_to_part_before_sides_relax_J_per_m2": 1.96, "work_to_part_by_PET_MAD_J_per_m2": 0.99, "contact_angle_degrees": 122, "metal_surface_energy_J_per_m2": 3.24, "ceramic_surface_energy_mean_of_both_faces_J_per_m2": 1.49, "first_layer_above_highest_ceramic_atom_angstrom": 1.89, "first_layer_to_nearest_ceramic_atom": {"Ru–O": {"least_angstrom": 1.97, "mean_angstrom": 2.66}, "Ru–Hf": {"least_angstrom": 2.83, "mean_angstrom": 3.25}}, "area_angstrom2": 43.7, "film_principal_strains": [0.0555, -0.0612], "angle_as_laid_between_film_shortest_in_plane_bond_and_face_shortest_repeat_degrees": 21.4, "k_mesh": [4, 4, 1], "electron_barrier_with_HSE06_edges_eV": 2.29, "ceramic_HSE06_gap_on_its_mesh_eV": 5.71, "barrier_range_over_the_middle_atoms_eV": 0.83, "barrier_definition": "The bulk's HSE06 conduction edge, lined up on the electrostatic potential at the slab's middle atoms, less the slab's r²SCAN+rVV10 Fermi level. The range is the span of those atoms' line-ups. That span is between single sites of a thin, relaxed slab, and isn't the mean's error. In 101 test designs the innermost atoms alone moved the mean by at most about 0.25 eV.", "bulk_HSE06_and_r2SCAN_edges_seconds_on_16_CPUs": 60, "structure_relaxed_by_PET_MAD": {"cell_angstrom": [[6.702, 0.0, 0.0], [3.222, 6.513, 0.0], [0.0, 0.0, 27.926]], "elements": ["O", "O", "O", "Hf", "O", "Hf", "Hf", "O", "Hf", "O", "O", "O", "O", "O", "O", "Hf", "O", "Hf", "Hf", "O", "Hf", "O", "O", "O", "O", "O", "O", "Hf", "O", "Hf", "Hf", "O", "Hf", "O", "O", "O", "Ru", "Ru", "Ru", "Ru", "Ru", "Ru", "Ru", "Ru", "Ru", "Ru", "Ru", "Ru", "Ru", "Ru", "Ru", "Ru", "Ru", "Ru", "Ru", "Ru", "Ru", "Ru", "Ru", "Ru", "Ru", "Ru", "Ru", "Ru"], "positions_angstrom": [[1.703, 1.59, 5.5], [4.651, 2.442, 5.941], [3.186, 5.781, 6.031], [6.648, 1.502, 6.378], [6.795, 3.618, 6.38], [4.805, 4.388, 6.647], [8.106, 5.097, 6.925], [6.168, 5.974, 6.684], [3.057, 1.513, 6.936], [2.854, 3.661, 7.434], [5.052, 0.548, 7.64], [1.117, 1.445, 7.983], [5.04, 4.091, 8.615], [7.821, 4.788, 8.985], [3.332, 1.727, 9.221], [3.088, 3.913, 9.527], [3.292, 5.942, 9.63], [4.828, 0.314, 9.787], [1.358, 0.984, 9.957], [6.116, 1.88, 10.132], [6.305, 3.894, 10.228], [6.091, 6.079, 10.517], [1.594, 3.015, 10.809], [4.367, 3.8, 11.173], [8.298, 6.338, 11.779], [1.13, 0.71, 12.14], [6.574, 4.142, 12.349], [6.3, 6.322, 12.63], [3.26, 1.852, 12.86], [8.016, 2.712, 12.92], [4.639, 3.37, 13.17], [2.614, 4.192, 13.587], [9.544, 6.293, 13.401], [6.134, 1.966, 13.59], [4.815, 5.372, 13.804], [7.6, 6.211, 14.141], [7.294, 6.074, 16.082], [9.681, 6.986, 16.164], [10.056, 9.662, 16.03], [12.013, 7.906, 16.084], [12.426, 10.588, 15.908], [14.402, 8.792, 16.104], [11.592, 5.123, 15.955], [10.957, 10.995, 18.066], [10.101, 5.371, 18.083], [10.534, 8.287, 18.186], [12.458, 6.325, 18.126], [12.912, 9.211, 18.124], [8.135, 7.287, 18.19], [15.28, 10.142, 18.121], [7.256, 6.042, 20.298], [9.632, 6.972, 20.298], [10.055, 9.764, 20.298], [12.007, 7.903, 20.298], [12.43, 10.694, 20.298], [14.382, 8.833, 20.298], [11.583, 5.111, 20.298], [10.988, 11.004, 22.426], [10.141, 5.421, 22.426], [10.565, 8.213, 22.426], [12.516, 6.352, 22.426], [12.94, 9.143, 22.426], [8.189, 7.282, 22.426], [15.315, 10.074, 22.426]]}, "structure_relaxed_by_DFT": {"cell_angstrom": [[6.702, 0.0, 0.0], [3.222, 6.513, 0.0], [0.0, 0.0, 27.926]], "elements": ["O", "O", "O", "Hf", "O", "Hf", "Hf", "O", "Hf", "O", "O", "O", "O", "O", "O", "Hf", "O", "Hf", "Hf", "O", "Hf", "O", "O", "O", "O", "O", "O", "Hf", "O", "Hf", "Hf", "O", "Hf", "O", "O", "O", "Ru", "Ru", "Ru", "Ru", "Ru", "Ru", "Ru", "Ru", "Ru", "Ru", "Ru", "Ru", "Ru", "Ru", "Ru", "Ru", "Ru", "Ru", "Ru", "Ru", "Ru", "Ru", "Ru", "Ru", "Ru", "Ru", "Ru", "Ru"], "positions_angstrom": [[1.703, 1.59, 5.5], [4.651, 2.442, 5.941], [3.186, 5.781, 6.031], [6.648, 1.502, 6.378], [6.795, 3.618, 6.38], [4.805, 4.388, 6.647], [8.106, 5.097, 6.925], [6.168, 5.974, 6.684], [3.057, 1.513, 6.936], [2.854, 3.661, 7.434], [5.052, 0.548, 7.64], [1.117, 1.445, 7.983], [5.04, 4.091, 8.615], [7.821, 4.788, 8.985], [3.332, 1.727, 9.221], [3.088, 3.913, 9.527], [3.292, 5.942, 9.63], [4.828, 0.314, 9.787], [1.358, 0.984, 9.957], [6.107, 1.879, 10.118], [6.312, 3.889, 10.233], [6.075, 6.07, 10.495], [1.588, 3.01, 10.787], [4.363, 3.806, 11.147], [8.278, 6.297, 11.74], [1.106, 0.696, 12.12], [6.567, 4.104, 12.344], [6.292, 6.297, 12.62], [3.245, 1.826, 12.792], [7.991, 2.675, 12.937], [4.613, 3.338, 13.127], [2.602, 4.162, 13.548], [9.538, 6.261, 13.362], [6.069, 1.92, 13.56], [4.797, 5.339, 13.756], [7.599, 6.171, 14.104], [7.336, 6.085, 16.056], [9.718, 7.034, 16.076], [10.102, 9.7, 15.997], [12.052, 7.951, 16.003], [12.472, 10.634, 15.884], [14.439, 8.808, 16.015], [11.625, 5.154, 15.916], [10.997, 11.017, 18.02], [10.139, 5.452, 18.021], [10.59, 8.301, 18.101], [12.51, 6.399, 18.06], [12.968, 9.213, 18.037], [8.196, 7.354, 18.115], [15.321, 10.138, 18.058], [7.304, 6.066, 20.194], [9.679, 6.997, 20.194], [10.103, 9.788, 20.194], [12.054, 7.927, 20.194], [12.478, 10.719, 20.194], [14.43, 8.858, 20.194], [11.631, 5.136, 20.194], [11.036, 11.029, 22.322], [10.189, 5.446, 22.322], [10.612, 8.238, 22.322], [12.564, 6.377, 22.322], [12.987, 9.168, 22.322], [8.237, 7.307, 22.322], [15.362, 10.098, 22.322]]}, "run_times": ["search of a film's placings with PET-MAD (64 atoms): 49 s on 16 vCPUs (Intel Xeon).", "r²SCAN+rVV10 relaxation of a slab, 5 runs (28 to 64 atoms): 89 to 189 s each on 16 vCPUs (AMD EPYC, Intel Xeon).", "r²SCAN+rVV10 levels of a slab (64 atoms): 79 s on 16 vCPUs (Intel Xeon)."]}